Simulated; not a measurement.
{"material": "AlN with Zn on 25% of the cation sites and W on 8.33% of the cation sites, stress-free", "wanted": "its permittivity, stiffness and piezoelectric constants", "series": ["AlN with 3n Zn on cation sites and n W on cation sites, in a cell of 48 formula units, stress-free: the number n changes"], "method": "Plane-wave PAW DFT in our DFT code, at 0 K, in a neutral periodic cell of 48 formula units, Al32Zn12W4N48, with a smooth cutoff centred at 570 eV (510 in HSE06). Structures were searched with the learned potential PET-MAD, and relaxed on the forces of r²SCAN+rVV10. The cations are in one fixed quasi-random arrangement. The cell's a and c are relaxed, and it keeps its hexagonal shape. Values in r²SCAN, PBEsol, LDA and HSE06 are each relaxed again in that functional, on its own lattice. Gaps are between the last filled and the first empty level on four k-points that include Γ, after a search for lower electronic states. Optical permittivities and Born charges are by perturbation theory, on k-points that our DFT code refines. The ions' harmonic response, the stiffness and the Berry phases are by finite differences on the k-point (¼, ¼, ¼), and in HSE06 on those four points.", "definitions": "Permittivities are relative and at fixed strain, stiffnesses are at fixed field, and piezoelectric constants are the proper ones. All are those of one domain, with no part from moving walls, hopping defects or a change of phase. Axis 3 is c, from a cation to the anion that it bonds along c, and the tensors are averaged about it. d33f = e33/C33 and e31f = e31 − e33·C13/C33 are a clamped film's, kt² = e33²/(e33² + ε₀·ε33·C33), and the sound speed is the longitudinal one at open circuit. The effective polar frequency is that at which one vibration with all the Born charges' strength would give the ions' part of the permittivity. The shifts are means along axis 3, for a field or a strain along it, and linearity is tested only there. Coordinations are Hoppe's effective ones.", "known_errors": ["Mean errors of r²SCAN+rVV10 against measurements at room temperature, with marks that were set beforehand: undoped wurtzites' stiffness, 5% on 15 values (mark 10%); undoped wurtzites' piezoelectric constants, 17% on 6 values (mark 20%); undoped wurtzites' static permittivity, 8% on 5 values (mark 15%); AlScN's stiffness, 5% on 14 values (mark 10%) and 8% on 6 changes with doping (mark 50%); AlScN's piezoelectric constants e, 10% on 11 values (mark 20%) and 22% on 2 changes with doping (mark 50%); AlScN's piezoelectric constants d, 13% on 7 values (mark 30%); d33 in wurtzite alloys other than AlScN, 57% on 4 values (mark 30%), which misses; their gain in d33, 37% on 6 changes with doping (mark 50%); AlN alloys' coupling, 36% on 7 values (mark 30%) and 65% on 2 changes with doping (mark 50%), which misses; AlN alloys' sound speed, 6% on 5 values (mark 7%) and 20% on 3 changes with doping (mark 50%); AlN alloys' static permittivity, 19% on 8 values (mark 20%); wurtzites' optical permittivity, 12% on 11 values (mark 10%) and 37% on 5 changes with doping (mark 50%), which misses.", "For AlN and its alloys alone, the sizes were off by these amounts: static permittivity −35 to +15% (9 values); constants e −13 to +24% (14 values); constants d −22 to +28% (9 values); coupling −4 to +94% (7 values); stiffness −16 to +14% (19 values); optical permittivity −6 to −3% (3 values).", "Most alloys' measured values are films' or resonators', and laboratories differ by up to about half, so that error may not all be the method's. Strained films, GaN's piezoelectric constants and hosts other than AlN, GaN and ZnO weren't checked against measurements.", "Against denser k-meshes, in three alloys, the semilocal permittivities, stiffnesses and e33 moved by 0.2% at most, and the shears' e by under 2%.", "In 8 polar cells VASP, along our DFT code's patterns of shifts, differed on average by 12.6% in the ions' part of ε33, 1.2% in e33 and 0.3% in C33.", "In 12 nitride alloys, the standard deviation between two or three quasi-random arrangements was 0 to 8% in e33, 1 to 12% in d33f and 0 to 5% in ε33."], "doubts": ["Some of these results are doubtful; see the notes after them."], "phases": {"wurtzite": {"static_permittivity_33": {"r²SCAN+rVV10": 11.89, "r²SCAN": 11.91, "HSE06": 11.56}, "static_permittivity_11": {"r²SCAN+rVV10": 10.52, "r²SCAN": 10.52, "HSE06": 10.03}, "optical_permittivity_33": {"r²SCAN+rVV10": 5.83, "r²SCAN": 5.75, "HSE06": 5.2}, "optical_permittivity_11": {"r²SCAN+rVV10": 5.67, "r²SCAN": 5.58, "HSE06": 4.97}, "e33_C_per_m2": {"r²SCAN+rVV10": 1.34, "r²SCAN": 1.26, "HSE06": 1.27}, "e31_C_per_m2": {"r²SCAN+rVV10": -0.4, "r²SCAN": -0.36, "HSE06": -0.36}, "e15_C_per_m2": {"r²SCAN+rVV10": -0.26, "r²SCAN": -0.23, "HSE06": -0.24}, "d33_pm_per_V": {"r²SCAN+rVV10": 5.9, "r²SCAN": 5.5, "HSE06": 5.7}, "d31_pm_per_V": {"r²SCAN+rVV10": -2.3, "r²SCAN": -2.1, "HSE06": -2.2}, "d15_pm_per_V": {"r²SCAN+rVV10": -3.0, "r²SCAN": -2.7, "HSE06": -2.6}, "d33f_pm_per_V": {"r²SCAN+rVV10": 4.35, "r²SCAN": 4.11, "HSE06": 4.22}, "e31f_C_per_m2": {"r²SCAN+rVV10": -0.85, "r²SCAN": -0.78, "HSE06": -0.79}, "thickness_coupling_kt2_percent": {"r²SCAN+rVV10": 5.2, "r²SCAN": 4.7, "HSE06": 5.0}, "C33_GPa": {"r²SCAN+rVV10": 307, "r²SCAN": 306, "HSE06": 301}, "C11_GPa": {"r²SCAN+rVV10": 311, "r²SCAN": 308, "HSE06": 308}, "C12_GPa": {"r²SCAN+rVV10": 124, "r²SCAN": 120, "HSE06": 120}, "C13_GPa": {"r²SCAN+rVV10": 104, "r²SCAN": 101, "HSE06": 101}, "C44_GPa": {"r²SCAN+rVV10": 87, "r²SCAN": 88, "HSE06": 89}, "sound_speed_along_c_km_per_s": {"r²SCAN+rVV10": 8.24, "r²SCAN": 8.22, "HSE06": 8.16}, "gap_eV": {"r²SCAN+rVV10": 0.35, "r²SCAN": 0.39, "PBEsol": 0.21, "LDA": 0.14, "HSE06": 1.33}, "lattice_constants_A": {"r²SCAN+rVV10": [3.172, 5.077], "r²SCAN": [3.178, 5.088], "PBEsol": [3.177, 5.085], "LDA": [3.148, 5.041], "HSE06": [3.181, 5.081]}, "no_value": {"PBEsol": "Its gap is under 0.3 eV, so no response was calculated.", "LDA": "Its gap is under 0.3 eV, so no response was calculated."}, "what_explains_them_in_r²SCAN+rVV10": {"c_over_a": 1.601, "mean_u": 0.379, "least_and_most_buckling_of_a_column_A": [0.46, 0.71], "volume_per_cation_site_A3": 22.12, "density_g_per_cm3": 4.779, "by_element": {"Al": {"coordination": 3.8, "bond_A": 1.886, "bader_charge_e": 2.5, "born_charge_11_33_e": [2.66, 2.8], "shift_against_N_pm_per_MV_per_cm": 0.26, "shift_against_N_pm_per_percent_of_strain": 0.82}, "W": {"coordination": 3.9, "bond_A": 1.871, "bader_charge_e": 2.47, "born_charge_11_33_e": [3.55, 4.21], "shift_against_N_pm_per_MV_per_cm": 0.18, "shift_against_N_pm_per_percent_of_strain": 1.5}, "Zn": {"coordination": 3.6, "bond_A": 2.006, "bader_charge_e": 1.1, "born_charge_11_33_e": [1.87, 2.02], "shift_against_N_pm_per_MV_per_cm": 0.32, "shift_against_N_pm_per_percent_of_strain": 1.32}, "N": {"coordination": 3.7, "bond_A": 1.909, "bader_charge_e": -2.15, "born_charge_11_33_e": [-2.54, -2.72]}}, "largest_shear_stress_that_the_held_shape_leaves_GPa": 0.3, "effective_polar_frequency_11_33_per_cm": [561, 536], "ions'_part_of_the_permittivity_33": {"linear": 6.06, "between fields of ±1 MV/cm": 6.06}, "with_the_ions_clamped": {"e33_C_per_m2": -0.65, "C33_GPa": 446}, "ions'_part_of_e33_C_per_m2": {"linear": 1.99, "between strains of ±0.5%": 1.98}}}}, "changes": {"from": "AlN, stress-free", "the wurtzite phase's static permittivity along c": {"r²SCAN+rVV10": 2.74, "r²SCAN": 2.74, "HSE06": 2.41, "methods_agree_on_the_sign": "yes"}, "the wurtzite phase's e33, in C/m²": {"r²SCAN+rVV10": -0.17, "r²SCAN": -0.2, "HSE06": -0.26, "methods_agree_on_the_sign": "yes"}, "the wurtzite phase's d33 with its plane clamped, in pm/V": {"r²SCAN+rVV10": 0.43, "r²SCAN": 0.3, "HSE06": 0.2, "methods_agree_on_the_sign": "yes"}, "the wurtzite phase's thickness coupling kt², in %": {"r²SCAN+rVV10": -1.6, "r²SCAN": -1.7, "HSE06": -2.1, "methods_agree_on_the_sign": "yes"}, "the wurtzite phase's C33, in GPa": {"r²SCAN+rVV10": -77, "r²SCAN": -78, "HSE06": -80, "methods_agree_on_the_sign": "yes"}}, "r²SCAN+rVV10_structure_of_the_wurtzite_phase": {"cell_A": [[9.516, 0.0, 0.0], [0.0, 10.989, 0.0], [0.0, 0.0, 10.154]], "fractional_positions": {"Al": "0.0057 0.0030 0.0032; 0.1596 0.2505 0.9955; 0.9917 0.1611 0.2516; 0.9989 0.0004 0.4990; 0.1616 0.2454 0.4942; 0.9913 0.1619 0.7525; 0.1582 0.4208 0.7569; 0.0013 0.6782 0.2572; 0.1638 0.9169 0.2547; 0.9922 0.5043 0.5014; 0.0008 0.6705 0.7500; 0.1539 0.9113 0.7528; 0.3369 0.1622 0.2586; 0.5080 0.4152 0.2529; 0.5056 0.2498 0.4815; 0.3251 0.5047 0.9976; 0.5018 0.7366 0.0029; 0.4953 0.9124 0.2551; 0.5044 0.7493 0.5006; 0.5075 0.9130 0.7413; 0.8362 0.2539 0.0029; 0.6701 0.1702 0.2527; 0.6699 0.9972 0.4965; 0.8337 0.2514 0.4992; 0.6798 0.1599 0.7449; 0.8385 0.4151 0.7497; 0.6745 0.5053 0.0009; 0.8432 0.9116 0.2543; 0.6710 0.5039 0.4907; 0.8335 0.7481 0.4965; 0.6691 0.6766 0.7492; 0.8361 0.9135 0.7395", "W": "0.1652 0.4147 0.2495; 0.3305 0.1656 0.7408; 0.5034 0.4159 0.7484; 0.6677 0.9977 0.9984", "Zn": "0.9942 0.5026 0.9918; 0.1608 0.7484 0.0038; 0.1664 0.7523 0.4986; 0.3249 0.9822 0.0128; 0.5003 0.2499 0.0122; 0.3336 0.9922 0.4854; 0.3343 0.6879 0.2559; 0.3452 0.5089 0.4914; 0.3303 0.6877 0.7568; 0.8242 0.4161 0.2547; 0.8352 0.7343 0.0096; 0.6646 0.6694 0.2531", "N": "0.9984 0.0030 0.1883; 0.1635 0.2454 0.1884; 0.9965 0.1688 0.4395; 0.1560 0.4110 0.4348; 0.9960 0.0035 0.6885; 0.1596 0.2466 0.6878; 0.9975 0.1696 0.9390; 0.1750 0.4083 0.9384; 0.0148 0.5036 0.1977; 0.1566 0.7588 0.1989; 0.9884 0.6594 0.4396; 0.1543 0.9283 0.4357; 0.0009 0.4973 0.6891; 0.1557 0.7562 0.6946; 0.9972 0.6646 0.9279; 0.1563 0.9275 0.9317; 0.3345 0.0030 0.2044; 0.4996 0.2462 0.2048; 0.3329 0.1805 0.4460; 0.5156 0.4114 0.4395; 0.3343 0.0024 0.7030; 0.5094 0.2432 0.6889; 0.3248 0.1739 0.9193; 0.4979 0.4215 0.9297; 0.3326 0.4800 0.1865; 0.5042 0.7645 0.1789; 0.3443 0.6739 0.4471; 0.5144 0.9142 0.4383; 0.3361 0.4754 0.6955; 0.5107 0.7569 0.6872; 0.3414 0.6604 0.9481; 0.5133 0.9146 0.9311; 0.6693 0.0023 0.1853; 0.8332 0.2397 0.1860; 0.6707 0.1639 0.4405; 0.8331 0.4146 0.4554; 0.6691 0.0008 0.6876; 0.8339 0.2491 0.6896; 0.6711 0.1608 0.9344; 0.8187 0.4074 0.9323; 0.6565 0.4944 0.1797; 0.8409 0.7556 0.2001; 0.6685 0.6660 0.4549; 0.8344 0.9191 0.4413; 0.6648 0.5008 0.6898; 0.8342 0.7519 0.6874; 0.6592 0.6605 0.9311; 0.8315 0.9333 0.9328"}}, "notes_on_the_results": {"doubts": ["In r²SCAN+rVV10 and r²SCAN the wurtzite phase's gap is under 0.6 eV, where a functional's error in the gap can weigh heavily on the responses."]}, "run_times": ["one phase's search with PET-MAD, and its r²SCAN+rVV10 relaxations in our DFT code, 2 runs (96 atoms): 254 to 342 s each on 8 vCPUs (Intel Xeon).", "r²SCAN+rVV10 relaxations and responses to fields and strains, for 1 phase, in our DFT code (96 atoms): 2,110 s on 16 vCPUs (Intel Xeon).", "the phases relaxed again in r²SCAN, in our DFT code, with steps from PET-MAD (96 atoms): 68 s on 8 vCPUs (AMD EPYC).", "r²SCAN relaxations and responses to fields and strains, for 1 phase, in our DFT code (96 atoms): 1,097 s on 16 vCPUs (Intel Xeon).", "the phases relaxed again in PBEsol, in our DFT code, with steps from PET-MAD (96 atoms): 43 s on 8 vCPUs (AMD EPYC).", "PBEsol relaxations and responses to fields and strains, for 1 phase, in our DFT code (96 atoms): 31 s on 16 vCPUs (Intel Xeon).", "the phases relaxed again in LDA, in our DFT code, with steps from PET-MAD (96 atoms): 42 s on 8 vCPUs (Intel Xeon).", "LDA relaxations and responses to fields and strains, for 1 phase, in our DFT code (96 atoms): 14 s on 16 vCPUs (AMD EPYC).", "HSE06 relaxations and responses to fields and strains, for 1 phase, in our DFT code (96 atoms): 8,300 s on 16 vCPUs (Intel Xeon)."]}